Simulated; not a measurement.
{"formula": "CuBrCl", "space_group": "Cmc2_1", "property": "magnetic ground state among collinear orders", "method": {"name": "r²SCAN+rVV10", "program": "dft", "known_error": "On insulators without a U in our tests, it told rightly whether a magnet has a net moment or is an antiferromagnet in 124 of 135, missed measured ordered moments by 0.4 μB on average, and gave an order to 9 of 22 that really have none. Its competing phases and elements may have used any of our builds. Put on one zero, their energies agreed within 0.13 meV per atom in nine of ten, but about one magnetic run in fifty ended in another state."}, "notes": ["The moments are spins alone, and a site's is that within a sphere whose radius is about 0.4 of its atom's shortest bond.", "Without a U, the gap in r²SCAN+rVV10 of a compound with moments on an open d shell can be several times too narrow."], "caution": "Some of these results are doubtful; see the notes after them.", "values": {"magnetic_order": "antiferromagnetic", "kind_of_order_is_decided_in_this_method": true, "net_moment_μB_per_formula_unit": 0.0, "site_moments_μB": {"Cu": [0.52, -0.52], "Br": [0.18, -0.18, 0.0], "Cl": [0.14, -0.14, 0.0]}, "list_of_orders": [{"order": "the ground state's order (spins opposed in half of the Cu–Cu pairs at 3.40 Å, 3/4 at 3.87 Å, all at 6.23 Å and 1/4 at 6.27 Å)", "energy_meV_per_magnetic_atom": -18.1}, {"order": "spins opposed in half of the Cu–Cu pairs at 3.40 Å, 1/4 at 3.87 Å, none at 6.23 Å and 1/4 at 6.27 Å", "energy_meV_per_magnetic_atom": -17.4}, {"order": "spins opposed in half of the Cu–Cu pairs at 3.40 Å, 3/4 at 3.87 Å, half at 6.23 Å and half at 6.27 Å", "energy_meV_per_magnetic_atom": -16.8}, {"order": "spins opposed in half of the Cu–Cu pairs at 3.40 Å, 1/4 at 3.87 Å, all at 6.23 Å and 3/4 at 6.27 Å", "energy_meV_per_magnetic_atom": -16.7}, {"order": "parallel spins", "energy_meV_per_magnetic_atom": 0}, {"order": "spins opposed in all of the Cu–Cu pairs at 3.40 Å, half at 3.87 Å, all at 6.23 Å and half at 6.27 Å", "energy_meV_per_magnetic_atom": 12.5}]}, "structure": {"cell": {"a": 3.379, "b": 6.971, "c": 11.801}, "sites": [["Cu", "4a", 0, 0.1496, 0], ["Br", "4a", 0, 0.2268, 0.3741], ["Cl", "4a", 0, 0.4593, 0.6134]], "relaxed_in": "r²SCAN+rVV10", "starting_structure": "a calculated one, made by putting other elements into a structure from the Materials Project or the Crystallography Open Database and relaxing it with the learned potential PET-OMat"}, "ground_state": {"method": "r²SCAN+rVV10", "program": "dft", "energy_above_hull_meV_per_atom": 5}, "notes_on_the_results": {"notes": ["By their coarse meshes of k-points, the list's energies can be several meV off.", "The crystal's relaxation moved far from the starting structure.", "Spins are opposed in half of the Cu–Cu pairs at 3.38 Å and in 3/4 at 3.87 Å.", "This is the lowest state found from 19 collinear starts. The list's distances and energies, per Cu, are from rougher runs with fewer k-points, on the structure relaxed from parallel spins. With the two compared states relaxed and with the full k-points, this state lies 19.5 meV per Cu below parallel spins. The list leaves out further states, from −3.0 up.", "By our own fit to the orders' energies, the couplings compete. So a non-collinear order, which this search leaves out, is likely to be lower.", "In its magnetic order, a distortion shifts atoms by up to 0.02 Å, which is averaged out in the structure that is given."]}}